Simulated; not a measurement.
{"formula": "LaMgAu4Sn2", "space_group": "R-3m", "property": "Mössbauer parameters", "of": {"nucleus": "197Au"}, "method": {"name": "r²SCAN", "program": "dft", "known_error": "Those of linear gold(I) were 11 to 38% too small, and those of square-planar gold(III) up to 1.9 mm/s off, most of all where the measured one is near zero."}, "notes": ["Spin–orbit coupling is left out, which can move the gradients at and beside Au and Sn. In our tests it moved some heavy elements' by next to nothing, and Bi's in Bi₂Se₃ by over half.", "The line was fitted to shifts from −1.47 to +2.45 mm/s, so one outside that range may be further off."], "caution": "Some of these results are doubtful; see the notes after them.", "structure": {"cell": {"a": 4.742, "c": 26.677}, "sites": [["La", "3a", 0, 0, 0], ["Mg", "3b", 0, 0, 0.5], ["Au", "6c", 0, 0, 0.142], ["Au", "6c", 0, 0, 0.3951], ["Sn", "6c", 0, 0, 0.2483]], "relaxed_in": "r²SCAN", "starting_structure": "a calculated one from the Alexandria database"}, "values": {"sites": {"Au1": {"isomer_shift_mm_per_s": null, "quadrupole_splitting_mm_per_s": -0.27, "Vzz_1e21_V_per_m2": -2.54, "asymmetry": 0, "Vzz_axis": "along c (towards a neighbouring Sn)"}, "Au2": {"isomer_shift_mm_per_s": null, "quadrupole_splitting_mm_per_s": 2.45, "Vzz_1e21_V_per_m2": 23.1, "asymmetry": 0, "Vzz_axis": "along c (towards a neighbouring Mg)"}}}, "ground_state": {"method": "r²SCAN", "program": "dft", "energy_above_hull_meV_per_atom": 44, "magnetic_order": "none"}, "notes_on_the_results": {"notes": ["The parameters are for atoms at rest. Velocities are for the γ ray of 77.3 keV. The splitting has the sign of eQVzz, for the ground level's tabulated quadrupole moment Q of +547 mb (Stone, IAEA, INDC(NDS)-0833, 2021). A site's number counts its element's sites in the structure's order.", "At Au1 the isomer shift comes out as +2.32 mm/s.", "At Au1, a coarser mesh of k-points changes the quadrupole splitting by 0.01 mm/s.", "At Au2 the isomer shift comes out as +5.49 mm/s.", "By Löwdin's projections in the DFT code, Au1's d orbitals hold 9.75 electrons, and dxy + dx²−y² − (dxz + dyz)/2 − dz² is +0.03, with z along the axis of Vzz; Au2's d orbitals hold 9.65 electrons, and dxy + dx²−y² − (dxz + dyz)/2 − dz² is −0.04, with z along the axis of Vzz. These counts move charge from anions to cations, so they compare only between sites with like neighbours, and to about 0.03 electron. A positive imbalance makes Vzz more positive, but uneven p orbitals, which aren't counted, often outweigh it.", "The isomer shift is against a source in Pt, from the density at the nucleus by a straight line that is fitted to the measured shifts of 12 sites. It misses those by nearly a fifth of their range, so the shift isn't given as a value."]}, "run_times": {"this_property": ["r²SCAN single point with electric field gradients (8 atoms, 2,916 k-points): 2.2 min on 4 vCPUs (Intel Xeon).", "r²SCAN single point with electric field gradients on a coarser k-mesh as a check (8 atoms, 1,323 k-points): 68 s on 4 vCPUs (Intel Xeon).", "r²SCAN single point (8 atoms, 578 k-points): 24 s on 4 vCPUs (AMD EPYC).", "Together these used 15 vCPU-minutes."]}}